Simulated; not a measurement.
{"formula": "MgPt4Cu3", "space_group": "Pmma", "property": "optical response and colour of a metal", "method": {"name": "r²SCAN", "program": "dft", "known_error": "In our tests on 21 metals, its reflectance near 633 nm missed the measured one by 4 percentage points in the median, but by 19 to 28 in copper, TiN and AuAl₂, and in an earlier test by 38 in VN."}, "notes": ["The spectrum is that of independent particles, without local fields or spin–orbit coupling. The free electrons' damping isn't calculated, but taken as 0.1 eV. The transitions between bands are smeared by 0.1 eV, and their lifetimes, which would smooth peaks and dips, are left out.", "A reflectance is a flat surface's at normal incidence, and the colour is that of its mirror reflection in daylight. They and ε are means over polarisations. The film is free-standing and has that mean ε, and the sunlight is AM1.5G. The sphere is far smaller than the wavelength, and a value for a range is a mean over photon energy.", "r²SCAN puts the filled d bands of Cu too high, so any transitions from them begin too low, in a true metal by some tenths of an eV.", "The lowest plasmon is taken as the first energy at which ε₁ rises through zero with an ε₂ under 2, or under 5 if that zero is sharp."], "structure": {"cell": {"a": 8.734, "b": 5.701, "c": 4.466}, "sites": [["Mg", "2a", 0, 0, 0], ["Pt", "4h", 0, 0.2534, 0.5], ["Pt", "4k", 0.25, 0.2568, 0.1035], ["Cu", "2b", 0, 0.5, 0], ["Cu", "2e", 0.25, 0, 0.5963], ["Cu", "2f", 0.25, 0.5, 0.6105]], "relaxed_in": "r²SCAN", "starting_structure": "a calculated one from the Alexandria database"}, "values": {"unscreened_plasma_energy_of_free_electrons_eV": 5.03, "least_unscreened_plasma_energy_over_polarisations_eV": 4.83, "polarisation_of_plasmon_and_onset": "none, as they are those of the mean ε", "lowest_plasmon_eV": null, "interband_onset_eV": null, "reflectance_percent": {"450 nm": 57, "550 nm": 59, "633 nm": 62, "650 nm": 63}, "permittivity_at_633_nm": {"ε1": -7.4, "ε2": 19}, "interband_ε2": {"0.5 eV": 74, "0.75 eV": 52, "1 eV": 37, "1.25 eV": 28, "1.5 eV": 25, "2 eV": 19, "3 eV": 12, "5 eV": 5.6}, "plasmonic_quality_−ε1/ε2_at_633_nm": 0.38, "colour_CIELAB": {"L*": 82, "a*": 1, "b*": 2, "C*": 3}, "sunlight_absorbed_by_an_opaque_piece_percent": 34, "daylight_through_a_10_nm_film_percent": 24, "width_of_hyperbolic_range_eV": 0.0, "absorption_of_a_small_sphere_in_water_um2_per_um3": {"400 to 700 nm": 17, "700 to 1350 nm": 4.6}, "mean_interband_ε2_from_800_to_2500_nm": 41}, "ground_state": {"method": "r²SCAN", "program": "dft", "energy_above_hull_meV_per_atom": 56, "magnetic_order": "none"}, "notes_on_the_results": {"notes": ["The free electrons' plasma energy is 5.03 eV (4.8 along a, 5.2 along b and 5.1 along c). The mean ε₁ first rises through zero at 5.38 eV, but with an ε₂ of 5.7 that is too damped to count as a plasmon. The mean ε has no plasmon up to 24 eV.", "The mean ε₂ of the transitions between bands is already over 1 at 0.3 eV, the lowest energy that is looked at, so no onset is given.", "At 633 nm, depending on the polarisation, it reflects 65% along a, 57% along b and 64% along c, a contrast of 7 points by the unrounded values.", "The absorption of a small sphere of it in water has no strong, clear peak between 0.5 and 5 eV, but rises to 75 μm² per μm³ by 5 eV. The sphere's plasmon needs ε₁ near −3.5 and a small ε₂.", "From 5.17 eV to 5.61 eV, ε₁ is negative for one polarisation and positive for another, and that is the widest of several such stretches. But to count as hyperbolic it has to be larger in size than ε₂ in both, and no such range is 0.05 eV wide. Within that stretch it comes nearest at 5.55 eV, where ε is −0.23 + 6.2i along a, −0.23 + 5.7i along b and 0.23 + 6.3i along c."]}, "run_times": {"this_property": ["r²SCAN single point with independent-particle optics (16 atoms, 280 k-points, 140-point k-mesh for the optics, 251 bands, k·p interpolation between the k-points): 6.8 min on 4 vCPUs (Intel Xeon)."]}}